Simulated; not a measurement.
{"formula": "Mg2CdZnO4", "space_group": "I-42m", "property": "point defect", "of": {"defect": "Li on Zn's site"}, "method": {"name": "HSE06 supercell at one k-point, with the atoms held where r²SCAN left them after a search in PBEsol, and corrected for its size", "program": "VASP 6.6.1, with our DFT code for the band gap and the permittivities, and pydefect 0.10.1 for the correction", "known_error": "Only two deep acceptors' levels were checked, which were 0.06 and 0.13 eV deeper than measured; it binds localised holes less deeply than our study in r²SCAN, by up to 2 eV in the widest gaps."}, "notes": ["Charges from +1 to −1 were calculated, in a supercell of 80 atoms whose images lie 10.4 Å apart. There, at one mean-value k-point, away from Γ, VASP relaxed nine defect structures with PBEsol, and then, with r²SCAN, the best at each charge that the defect held. A relaxation stops, often at its first step in the second functional, once it is predicted to gain under 4 meV more in the first or 8 meV in the second, and that gain is counted. One that runs out of steps may have up to 50 meV left. The size correction (after Kumagai and Oba) uses a static permittivity of 7.2 to 7.5 by axis.", "This Li has no valence electron left to give once the defect's charge is −1, so at +1 the further holes are on the host's atoms. Only the nearest neighbours are listed, so longer bonds may be left out.", "The remaining notes are on the crystal's structure and ground state.", "The gap of an oxide of Zn, Cd, In or tetravalent Sn in r²SCAN is often half the real one."], "caution": "Some of these results are doubtful; see the notes after them.", "values": {"host_band_gap_eV": 2.99, "stable_charges": [1, 0, -1], "further_charges_may_be_stable": true, "transition_levels": [{"charges": "+1/0", "above_valence_band_eV": 0.42, "below_conduction_band_eV": 2.57}, {"charges": "0/-1", "above_valence_band_eV": 0.73, "below_conduction_band_eV": 2.26}]}, "structure": {"cell": {"a": 4.707, "c": 9.241}, "sites": [["Mg", "4d", 0, 0.5, 0.25], ["Cd", "2a", 0, 0, 0], ["Zn", "2b", 0, 0, 0.5], ["O", "8i", 0.2304, 0.2304, 0.3649]], "relaxed_in": "r²SCAN", "starting_structure": "a calculated one from the Alexandria database"}, "ground_state": {"method": "r²SCAN", "program": "our DFT code", "energy_above_hull_meV_per_atom": 99, "magnetic_order": "none"}, "notes_on_the_results": {"notes": ["VASP then ran HSE06 on three of the defect's structures and on the perfect cell, with the atoms held. Those are the states that were stable in r²SCAN or might become so, and the hybrid hasn't tested any other charge. The valence-band top is the perfect cell's highest level, moved by r²SCAN's step from its k-point to the true top, and the gap of 3.0 eV is HSE06's by our DFT code.", "As the Fermi level rises through the gap, the defect's charge goes from +1 to 0, then −1. (+1/0) lies 0.42 eV above the valence-band top and 2.57 eV below the conduction-band bottom. (0/−1) lies 0.73 eV above the valence-band top and 2.26 eV below the conduction-band bottom.", "Counting from the valence-band top, the study from r²SCAN's energies, in the same gap, has (0/−1) at 1.12 eV. That study's energy at a charge of 0 isn't plain r²SCAN's, whose self-interaction tends to spread a carrier. The trapped hole's energy is taken from its orbital, as calculated in the same structure without that carrier.", "At a charge of −1, it has 4 O at 1.97 to 2.00 Å, where Zn had 4 O at 1.98 Å. At a charge of 0, with one unpaired electron and 75% of the atoms' spin on one O, it has 3 O at 1.90 to 1.94 Å, where Zn had 4 O at 1.98 Å (of which 1 O is now 2.40 Å away). At a charge of +1, it has 4 O at 1.86 to 1.97 Å, where Zn had 4 O at 1.98 Å, and lies 0.3 Å off the site, and 2 O atoms have moved 0.8 Å off their sites, and two O have formed a bond of 1.53 Å.", "At a charge of +1, HSE06 leaves a force of 0.7 eV/Å, net of any in the perfect cell, on an atom, so that state might gain up to some tenths of an eV by relaxing. With self-interaction taken out, the study in r²SCAN traps a hole 1.12 eV from the valence-band top, at a charge of 0. Methods can differ by half an eV or more on such a carrier, even on one structure.", "No starting structure put a second hole into the first one's distortion, so a state with two may lie lower than any here, which would deepen its level or add one.", "HSE06 often makes so wide a gap too narrow, by a few tenths of an eV or, in the widest, by over 2 eV, so levels may lie further from one edge or both than is given, and one just inside the true gap may be missed."]}, "run_times": {"this_property": ["Our DFT code, r²SCAN single point (8 atoms, 5×5×5 k-mesh): 4 s on 4 vCPUs (AMD EPYC 9R45).", "Our DFT code, HSE06 single point with band energies (8 atoms, 5×5×5 k-mesh, bands at 1 k-point): 26 s on 16 vCPUs (Intel Xeon).", "Our DFT code, r²SCAN single point with band energies (8 atoms, 6×6×6 k-mesh, bands at 4 k-points): 7 s on 4 vCPUs (Intel Xeon).", "Our DFT code, r²SCAN DFPT Γ-point phonons, permittivity and Born charges with their ground state (8 atoms, 128 k-points, further k-points of its own for the field's response): 39 s on 4 vCPUs (AMD EPYC).", "pydefect, finite-size charge corrections, 16 runs: 2 to 3 s each on 4 vCPUs (AMD EPYC), summing to 38 s.", "Its runs, timed or not, include those on the perfect crystal, and the semilocal search for the defect's structures."]}}